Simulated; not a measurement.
{"formula": "Ba5(PO4)3Cl", "space_group": "P6_3/m", "property": "Bader charges", "method": {"name": "r²SCAN, with Bader's analysis of the density", "program": "our DFT code", "known_error": "In our tests on over 100 crystals, our DFT code's and VASP's mean charges of an element differed by 0.01 e in the median, and by about 0.3 e at most, in perchlorates, where our DFT code's match a calculation with all the electrons."}, "notes": ["A Bader charge is not an oxidation state: in a salt it's usually smaller, and in an alloy it also counts how the atoms share the space.", "Our own script averages the atoms' charges, and gives any maximum of the density on a bond between two like atoms of a non-metal or metalloid to those atoms.", "The remaining notes are on the crystal's structure and ground state.", "The gap in r²SCAN is typically 20 to 30% too narrow, by our tests."], "structure": {"cell": {"a": 10.303, "c": 7.664}, "sites": [["Ba", "4f", "1/3", "2/3", 0.0009], ["Ba", "6h", 0.0148, 0.2607, 0.25], ["P", "6h", 0.4073, 0.3709, 0.25], ["O", "6h", 0.1353, 0.6579, 0.25], ["O", "6h", 0.537, 0.1181, 0.25], ["O", "12i", 0.0868, 0.3567, 0.5863], ["Cl", "2b", 0, 0, 0]], "relaxed_in": "r²SCAN", "starting_structure": "a measured one from the Crystallography Open Database"}, "values": {"mean_charges_e": {"Ba": 1.66, "P": 3.85, "O": -1.59, "Cl": -0.81}, "mean_basin_volumes_Å3": {"Ba": 24.0, "P": 2.9, "O": 16.3, "Cl": 28.3}}, "ground_state": {"method": "r²SCAN", "program": "our DFT code", "energy_above_hull_meV_per_atom": 0, "magnetic_order": "none"}, "run_times": {"this_property": ["Our DFT code, r²SCAN single point with Bader charges (42 atoms, 80 k-points): 31 s on 16 vCPUs (AMD EPYC)."]}}